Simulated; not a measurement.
{"capacitor": "A film of wurtzite ZnO (0001), 8 cation planes thick, at the polar bulk's lattice, between Au(111) electrodes", "model": "It's a periodic stack at 0 K, which starts as one domain with abrupt, coherent interfaces, though the search may move their outermost anions. One slab of the electrode joins the film's top to the next image's bottom, which shorts the capacitor. The cell's area is 27.1 Å², each plane has 3 of the film's cations, and the electrodes are strained onto it. Unless a change is named, the film starts stoichiometric, in whole bilayers. Polarisation is counted from the flat, layered form's, so it points to the metal-polar face.", "method": "Plane-wave PAW DFT in VASP 6.6.1 at 520 eV, with 6 irreducible k-points, Gaussian smearing of 0.15 eV and no spin. For each face the learned potential PET-MAD proposed structures, from a basin-hopping search of the registry and the outermost atoms' places, at one orientation of the electrode. Where it found several low ones, they were ranked by three DFT steps each, in a film of 6 cation planes whose middle was held as in the bulk. The whole stack's atoms and its third cell vector were then relaxed in r²SCAN+rVV10, with PET-MAD proposing the steps. Every other method is a single point on that structure. A barrier is the distance from the Fermi level to the film's band edge, extrapolated to its outermost cations along the straight line of the electrostatic potential at its middle's atoms, whose slope is the field. In a polar (001) fluorite that line is fitted with a tail from each face, which falls to 31% a plane, so its field is the one that the middle would have without the faces' distortions. r²SCAN+rVV10's edges are those of a crystal that repeats the film's middle, on a Γ-centred mesh and without spin–orbit coupling. Each other method's edges are those, moved by its difference from r²SCAN+rVV10 in the bulk. r²SCAN+rVV10, PBEsol, LDA and RPBE, whose gaps are too small, are each self-consistent in the whole stack. The values with HSE06's edges keep r²SCAN+rVV10's potential and Fermi level in the stack. The polarisation is the Berry phase of the crystal that repeats the middle, and the displacement field adds the electrons' response to the film's field, by PBEsol's optical permittivity. A layer's offset is null where it lacks a fifth or more of the bulk's anions. A contact is a pair within 1.2 times the sum of its covalent radii, and isn't a bond where anions lie between two metals.", "known_errors": "These ideal interfaces miss our marks against measured ones, which are rough, oxidised and full of defects. Our 52 barriers with HSE06's edges are a mean of 0.6 eV (28%) off, counting three that we couldn't calculate as wholly wrong, and their changes between electrodes 0.47 eV (94%), with 71% of signs right. In GaN the Fermi level always came out too near the valence band, by up to 1.2 eV. In our own tests, HSE06 in the whole stack differed from its edges alone by a mean of 0.15 eV, and by up to 0.7 (25%). An electrode twice as thick moved two stacks' barriers by up to 0.07 eV (3%), and Quantum ESPRESSO matched VASP's PBEsol barriers to a mean of 0.01 eV (under 1%). The barriers' changes on switching also miss our mark. Eight are a mean of 0.7 eV (130%) from measured ones, which is worse than guessing no change. SrRuO₃'s screening length on BaTiO₃ is 2.1 and 3.4 times two measured ones. An electrode twice as thick moved two stacks' changes by 0.05 eV (14 and 10%). Faces of nearly the same energy can have very different barriers, and the search can miss a lower one. Between HfO₂, Hf₀.₅Zr₀.₅O₂ and ZrO₂ on one electrode, beyond the usual shift between those films, 30% of the barriers differed by over 0.25 eV (14% of their mean), and the worst by 2.5 eV, which can reverse the change on switching. So such a difference may come from the face that was found, and not from the film or electrode.", "numerical_checks": "The relaxation took 20 DFT points, and left a largest force of 0.027 eV/Å. A single point with spin ended with no moment over 0.05 µB. A finer k-mesh moves PBEsol's barriers by up to 0.069 eV (9.8% of its gap), and the voltage across the film from -0.445 to -0.439 V (by 1%).", "doubts": ["Some of these results are doubtful; see the notes after them."], "the_film's_bulk": {"lattice": "stress-free", "atoms_in_its_cell": 4, "that_cell's_r²SCAN+rVV10_edges_A": [3.227, 3.227, 5.199], "angles_deg": [90.0, 90.0, 120.0], "gaps_eV": {"r²SCAN+rVV10": 1.19, "PBEsol": 0.71, "LDA": 0.76, "RPBE": 0.91, "HSE06": 2.55}, "the_polar_phase's_r²SCAN+rVV10_polarisation_across_the_film_uC_per_cm2": 85.2, "its_PBEsol_optical_permittivity": 4.97}, "the_electrodes": {"crystal": "fcc Au", "face": "Au(111)", "r²SCAN+rVV10_bulk_a_b_c_A": [4.112, 4.112, 4.112], "principal_strains_to_fit_the_film_percent": [-3.9, -3.9], "atomic_planes": 5, "atoms_in_its_first_plane": {"Au": 4}}, "on_switching": {"about": "The downward state is the upward one inverted. Each polarity has its own lowest interfaces, so these include any change in their bonding or registry, which a real electrode may not follow. The effective screening length is ε₀ times the barrier's change over the displacement field's, and is negative where that bonding outweighs the imperfect screening.", "either_electrode": {"electron_barrier_with_the_polarisation_pointing_away_less_towards_it_eV": {"r²SCAN+rVV10": 0.59, "PBEsol": 0.45, "LDA": 0.46, "RPBE": 0.49, "the_methods_agree_in_sign": "yes", "PBEsol_on_a_finer_k-mesh": 0.44}, "r²SCAN+rVV10_effective_screening_length_A": 0.032}}, "polarised_upwards": {"outcome": "It stays polar, with 98% of the bulk's polarisation across its middle.", "between_the_outermost_cation_planes_A": 18.17, "barriers_at_the_bottom_and_top_eV": {"HSE06's edges on r²SCAN+rVV10's line-up": {"for_electrons": [1.0, 0.42], "for_holes": [1.56, 2.14]}, "r²SCAN+rVV10": {"for_electrons": [0.56, -0.03], "for_holes": [0.64, 1.23]}, "PBEsol": {"for_electrons": [0.18, -0.26], "for_holes": [0.53, 0.98]}, "LDA": {"for_electrons": [0.21, -0.25], "for_holes": [0.55, 1.01]}, "RPBE": {"for_electrons": [0.36, -0.13], "for_holes": [0.56, 1.05]}, "PBEsol_on_a_finer_k-mesh": {"for_electrons": [0.25, -0.19], "for_holes": [0.47, 0.91]}}, "upward_field_in_the_film_MV_per_cm": {"r²SCAN+rVV10": -3.2, "PBEsol": -2.5, "LDA": -2.5, "RPBE": -2.7}, "r²SCAN+rVV10_in_the_middle": {"upward_polarisation_of_its_structure_at_no_field_uC_per_cm2": 83.1, "upward_displacement_field_uC_per_cm2": 81.7, "strain_across_the_film_percent": -0.4}, "r²SCAN+rVV10_cation_planes_from_the_bottom": {"height_A": [0.0, 2.59, 5.17, 7.76, 10.35, 12.94, 15.53, 18.17], "cations'_offset_above_their_layer's_anions_A": [0.58, 0.6, 0.61, 0.61, 0.61, 0.61, 0.61, 0.66], "that_offset_in_the_bulk_A": [0.63, 0.63, 0.63, 0.63, 0.63, 0.63, 0.63, 0.63], "states_at_the_Fermi_level_per_eV_and_cation": [0.0082, 0.00086, 8.1e-05, 1.1e-05, 3.2e-05, 0.00026, 0.0033, 0.025], "cations'_mean_Bader_charge_e": [1.26, 1.27, 1.27, 1.27, 1.27, 1.27, 1.27, 1.16]}, "r²SCAN+rVV10_interfaces": {"bottom": {"outermost_cations_to_the_electrode's_first_plane_A": 2.85, "that_plane's_buckling_A": 0.24, "outermost_non-metals'_heights_beyond_those_cations_A": {"O": [0.56, 0.57, 0.6]}, "contacts_from_the_film_to_the_electrode": [{"pair": "O–Au", "per_nm2": 11.1, "shortest_and_mean_A": [2.35, 2.38]}, {"pair": "Zn–Au", "per_nm2": 3.7, "shortest_and_mean_A": [2.89, 2.89]}], "Bader_charge_of_the_electrode's_nearer_half_e_per_nm2": 2.25, "outermost_non-metals'_mean_Bader_charges_e": {"O": -1.17}, "search": "PET-MAD relaxed 192 structures, and DFT tried 4. In J/m² over the chosen one they had 0.00, 0.00, 0.01, 0.02 in r²SCAN+rVV10, roughly, and -0.01, 0.00, 0.01, 0.01 on PET-MAD."}, "top": {"outermost_cations_to_the_electrode's_first_plane_A": 2.38, "that_plane's_buckling_A": 0.13, "outermost_non-metals'_heights_beyond_those_cations_A": {"O": [-0.67, -0.66, -0.66]}, "contacts_from_the_film_to_the_electrode": [{"pair": "Zn–Au", "per_nm2": 25.9, "shortest_and_mean_A": [2.6, 2.77]}], "Bader_charge_of_the_electrode's_nearer_half_e_per_nm2": -2.36, "outermost_non-metals'_mean_Bader_charges_e": {"O": -1.25}, "search": "PET-MAD relaxed 192 structures, and DFT tried 2. In J/m² over the chosen one they had 0.00, 0.02 in r²SCAN+rVV10, roughly, and 0.00, 0.02 on PET-MAD."}}, "r²SCAN+rVV10_structure": {"formula": "O24Zn24Au20", "cell_A": [[0.0, 5.59, 0.0], [-4.841, 2.795, 0.0], [1.46, -2.242, 33.513]], "atoms_x_y_z_A": "Au -0.88 1.02 -5.44; Au -3.27 2.39 -5.42; Au -3.30 5.20 -5.26; Au -0.88 3.81 -5.26; Au -4.61 2.91 -3.00; Au -2.14 1.49 -2.87; Au -2.21 4.27 -2.77; Au -4.58 5.75 -2.77; O -1.44 1.04 -0.60; O -2.98 3.84 -0.57; O -4.63 6.56 -0.56; Zn -4.63 2.89 -0.12; Zn -1.41 2.87 0.06; Zn -3.01 5.68 0.06; O -4.64 2.88 1.90; O -1.41 2.88 2.03; O -3.02 5.68 2.03; Zn -4.64 6.64 2.58; Zn -1.38 1.01 2.59; Zn -3.05 3.80 2.59; O -1.40 1.02 4.57; O -3.03 3.82 4.57; O -4.64 6.63 4.57; Zn -1.41 2.89 5.16; Zn -3.02 5.69 5.16; Zn -4.64 2.89 5.20; O -1.41 2.90 7.15; O -3.02 5.70 7.15; O -4.63 2.90 7.17; Zn -1.41 1.04 7.76; Zn -3.02 3.84 7.76; Zn -4.63 6.63 7.76; O -4.63 6.63 9.74; O -1.40 1.05 9.75; O -3.01 3.84 9.75; Zn -4.63 2.91 10.35; Zn -1.40 2.91 10.35; Zn -3.02 5.71 10.35; O -4.62 2.91 12.33; O -1.39 2.92 12.33; O -3.01 5.71 12.33; Zn -1.39 1.05 12.93; Zn -3.01 3.85 12.93; Zn -4.62 6.64 12.96; O -1.39 1.05 14.91; O -3.00 3.84 14.91; O -4.61 6.64 14.95; Zn -4.61 2.93 15.53; Zn -1.40 2.91 15.53; Zn -2.99 5.70 15.53; O -4.60 2.93 17.51; O -1.39 2.90 17.51; O -2.97 5.70 17.51; Zn -4.60 6.64 18.04; Zn -1.37 1.05 18.24; Zn -2.99 3.84 18.24; Au -2.14 2.42 20.51; Au -2.11 5.21 20.52; Au -4.55 3.84 20.53; Au -4.55 6.61 20.64; Au -1.29 1.07 23.10; Au -3.70 2.47 23.13; Au -3.69 5.24 23.17; Au -1.27 3.85 23.18; Au -0.47 5.32 25.59; Au -2.89 6.71 25.61; Au -2.89 3.91 25.73; Au -0.47 2.52 25.73"}}, "notes_on_the_results": {"doubts": ["In this stack, the bottom electrode's planes 1 and 2, counted from the film, slid over the next by up to 0.6 Å, out of its crystal's stacking.", "In this stack, in r²SCAN+rVV10 a band edge at a face is within 0.3 eV of the Fermi level or past it, so carriers may spill into the film and screen it more than they would with the true gap."]}, "run_times": ["r²SCAN+rVV10 relaxation of the film's bulk crystal in VASP (4 atoms): 208 s on 32 vCPUs (AMD EPYC).", "r²SCAN+rVV10, PBEsol, LDA, RPBE, TASK band edges of the film's bulk crystal in VASP (4 atoms): 60 s on 32 vCPUs (AMD EPYC).", "HSE06 band edges of the film's bulk crystal in VASP (4 atoms): 144 s on 32 vCPUs (AMD EPYC).", "r²SCAN+rVV10 Berry phases and PBEsol optical permittivity of the film's bulk crystal in VASP (4 atoms): 251 s on 32 vCPUs (AMD EPYC).", "r²SCAN+rVV10 relaxation of an electrode's bulk crystal in VASP (4 atoms): 206 s on 16 vCPUs (AMD EPYC).", "search for an interface's structure with the learned potential PET-MAD, 2 runs (44 atoms): 162 to 182 s each on 32 vCPUs (AMD EPYC, Intel Xeon).", "first relaxation of a capacitor with the learned potential PET-MAD, 6 runs (56 to 68 atoms): 12 to 17 s each on 8 vCPUs (AMD EPYC, Intel Xeon).", "r²SCAN+rVV10 relaxation of a capacitor in VASP, with steps from PET-MAD, 8 runs (56 to 68 atoms): 1,100 to 3,358 s each on 32 vCPUs (AMD EPYC, Intel Xeon).", "r²SCAN+rVV10 single point of a capacitor in VASP, with Bader charges by critic2 (68 atoms): 966 s on 32 vCPUs (AMD EPYC).", "PBEsol, LDA, RPBE single points of a capacitor in VASP (68 atoms): 717 s on 32 vCPUs (AMD EPYC).", "PBEsol single point of a capacitor in VASP (68 atoms): 751 s on 32 vCPUs (AMD EPYC).", "r²SCAN+rVV10 single point of a capacitor with spin in VASP (68 atoms): 1,625 s on 32 vCPUs (AMD EPYC).", "r²SCAN+rVV10 band edges and Berry phase of a crystal that repeats the film's middle in VASP (4 atoms): 56 s on 32 vCPUs (AMD EPYC)."]}